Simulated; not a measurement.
{"formula": "NbPd3Zn2", "space_group": "P4/mmm", "property": "surface energy and work function", "of": {"face": "(1 0 0)", "terminations": ["NbZn2, with 3 Pd at 1.43 Å beneath it as cut", "3 Pd, with NbZn2 at 1.43 Å beneath it as cut"]}, "method": {"name": "r²SCAN on a slab", "program": "dft", "known_error": "In our r²SCAN tests, work functions were 0.2 eV too low on average and up to 0.7 (37 faces of 16 crystals), and five elements' mean surface energies within 21% of measurement; compounds' are untested."}, "notes": ["The surface stress is rough: in our test on one face of a metal, it went from 0.8 to 1.9 N/m with the mesh and the thickness.", "The slab's two sides differ, so its energy and stress are their means, and any pair of numbers is in the order of the terminations.", "The slab is bare and stoichiometric. A learned potential (PET-OMat) chose its cut and starting positions, from which r²SCAN relaxed it, with its middle held. A reconstruction may have been missed, and no other thickness was tried."], "structure": {"cell": {"a": 2.862, "c": 10.723}, "sites": [["Nb", "1a", 0, 0, 0], ["Pd", "1d", 0.5, 0.5, 0.5], ["Pd", "2h", 0.5, 0.5, 0.1861], ["Zn", "2g", 0, 0, 0.3429]], "relaxed_in": "r²SCAN", "starting_structure": "a calculated one from the Alexandria database", "slab": {"atoms": 30, "thickness_A": 14.3, "surface_cell": {"a": 2.86, "b": 10.72, "gamma": 90.0}}}, "values": {"mean_surface_energy_J_per_m2": 2.01, "work_function_eV": [3.59, 4.4], "mean_tensile_surface_stress_averaged_over_directions_N_per_m": 1.6, "outer_atoms_move_out_from_slab_middle_A": [{"Nb": -0.23, "Zn": -0.04}, {"Pd": -0.07}]}, "ground_state": {"method": "r²SCAN", "program": "dft", "energy_above_hull_meV_per_atom": 6, "magnetic_order": "none"}, "notes_on_the_results": {"notes": ["The cut breaks 26.1 Pd–Zn (2.63 Å), 13.0 Nb–Pd (2.84 Å), 9.8 Pd–Pd (2.86 Å), 6.5 Zn–Zn (2.86 Å) and 3.3 Nb–Nb (2.86 Å) bonds per nm², for the two new faces together.", "Another cut of this face gives 1.98 J/m².", "Another cut of this face gives 1.97 J/m²."]}, "run_times": {"this_property": ["The learned potential PET-OMat, first guess at the structure, which DFT may not use (6 atoms): 11 s on 4 vCPUs (AMD EPYC).", "The learned potential PET-OMat, screening and relaxations of candidate slabs, 3 runs (at most 112 atoms): from 15 s (1 face) to 3.5 min (14 faces) on 16 vCPUs, summing to 4.7 min.", "r²SCAN relaxation in a fixed cell, 6 runs (cell with vacuum): from 14 s (12 atoms, 91 k-points, 4 steps) to 5.1 min (60 atoms, 26 k-points, 7 steps) on 16 vCPUs (Intel Xeon), summing to 9.9 min.", "r²SCAN relaxation in a fixed cell (6 atoms, 169 k-points, cell with vacuum, 4 steps): 25 s on 4 vCPUs (Intel Xeon).", "r²SCAN single point, 6 runs: from 25 s (12 atoms, 1,311 k-points) to 79 s (60 atoms, 57 k-points, cell with vacuum) on 16 vCPUs, summing to 5.9 min.", "r²SCAN single point, 6 runs: from 27 s (6 atoms, 2,527 k-points) to 95 s (12 atoms, 190 k-points, cell with vacuum) on 4 vCPUs (Intel Xeon), summing to 5.5 min.", "Together these used 5.9 vCPU-hours.", "These runs were for 7 cuts of its faces together."]}}